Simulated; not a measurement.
{"formula": "TlGeON", "space_group": "Pca2_1", "property": "band gap", "method": {"name": "HSE06, without phonons or spin–orbit coupling, but for the values that name the coupling", "program": "dft", "known_error": "In our tests on 56 compounds of Tl, Pb or Bi, HSE06 without spin–orbit coupling missed the measured gap by 0.5 eV on average, and was usually too wide."}, "notes": ["HSE06's band edges were sought on its k-mesh, at points where the ground state's bands lie at or near their edges, and where its own levels pointed to a narrower gap. So a place that symmetry doesn't fix is usually taken from those bands, and is only rough.", "The change that spin–orbit coupling makes to the gap is from HSE06 made self-consistent with it.", "In our tests on 16 gaps under 4 eV, HSE06 with the coupling was 0.2 eV narrower than measured on average, and it can be 1 eV narrower in an ionic crystal.", "Coordinates of k are in the reciprocal axes of the conventional cell."], "structure": {"cell": {"a": 5.457, "b": 9.41, "c": 5.064}, "sites": [["Tl", "4a", 0.025, 0.1455, 0], ["Ge", "4a", 0.0775, 0.5851, 0.0348], ["O", "4a", 0.0283, 0.2456, 0.4665], ["N", "4a", 0.1099, 0.5616, 0.3974]], "relaxed_in": "r²SCAN+rVV10", "starting_structure": "a calculated one from the Open Quantum Materials Database"}, "values": {"band_gap_eV": 3.47, "gap_type": "indirect", "valence_top_at": "near k = (0, 0, 0.4)", "conduction_bottom_at": "near k = (0.42, 0.5, 0.42)", "least_direct_gap_eV": 3.6, "least_direct_gap_at": "near k = (0.38, 0.5, 0.4)", "band_gap_with_spin_orbit_eV": 3.31, "least_direct_gap_with_spin_orbit_eV": 3.44}, "ground_state": {"method": "r²SCAN+rVV10", "program": "dft", "energy_above_hull_meV_per_atom": 12, "band_gap_eV": 2.96, "band_gap_with_spin_orbit_eV": 2.8, "magnetic_order": "none"}, "run_times": {"this_property": ["HSE06 single point with band energies, 2 runs (16 atoms): 30 s (18 k-points, bands at 4 k-points) and 81 s (54 k-points, bands at 11 k-points) on 16 vCPUs (Intel Xeon).", "HSE06+SOC single point with band energies (16 atoms, 18 k-points, bands at 4 k-points): 4.4 min on 16 vCPUs (Intel Xeon).", "Together these used 99 vCPU-minutes."]}}